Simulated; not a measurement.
{"formula": "Zr2Mn2Sn", "space_group": "Cmmm", "property": "Mössbauer parameters", "of": {"nucleus": "119Sn"}, "method": {"name": "r²SCAN", "program": "dft", "known_error": "In our tests its isomer shifts missed 27 measured ones by 0.12 mm/s on average, and its splittings were typically a quarter off, and too large for tin(II)."}, "notes": ["The parameters are for atoms at rest. Velocities are for the γ ray of 23.87 keV. The splitting has the sign of eQVzz, for the excited level's tabulated quadrupole moment Q of −132 mb (Stone, IAEA, INDC(NDS)-0833, 2021).", "The hyperfine field rests on the calculated magnetic order, leaves out its orbital and dipolar parts, and isn't given as a value. At Sb in Pd₂MnSb it was 15% too large (Phys. Rev. C 13, OSTI 7362589).", "The isomer shift is against CaSnO₃ or SnO₂, from the density at the nucleus by a straight line that is fitted to the measured shifts of 27 sites. How well it ranks similar crystals hasn't been tested.", "Spin–orbit coupling is left out, which can move the gradients at and beside Sn. In our tests it moved some heavy elements' by next to nothing, and Bi's in Bi₂Se₃ by over half.", "The gradients are those of the magnetic state, whose order, uneven filling of the orbitals or slight distortion can give a site a gradient or an asymmetry that the structure's symmetry forbids.", "The remaining notes are on the crystal's structure and ground state.", "r²SCAN can give a metal moments that are too large, or that the real one lacks, and can choose the wrong order.", "r²SCAN's large moments on Mn made several metals' volumes over 5% too large in our tests."], "caution": "The crystal's structure or ground state is in some doubt; see the notes after the results.", "values": {"sites": {"Sn": {"isomer_shift_mm_per_s": 1.67, "quadrupole_splitting_mm_per_s": -1.27, "Vzz_1e21_V_per_m2": 15.3, "asymmetry": 0.13, "Vzz_axis": "along c", "contact_hyperfine_field_T": null}}}, "structure": {"cell": {"a": 4.288, "b": 14.003, "c": 3.235}, "sites": [["Zr", "4i", 0, 0.1201, 0], ["Mn", "4j", 0, 0.2977, 0.5], ["Sn", "2c", 0.5, 0, 0.5]], "relaxed_in": "r²SCAN", "starting_structure": "a guess, made by putting other elements into a structure that a learned potential had relaxed, and scaling its cell"}, "ground_state": {"method": "r²SCAN", "program": "dft", "energy_above_hull_meV_per_atom": 179, "magnetic_order": "antiferromagnetic"}, "notes_on_the_results": {"notes": ["At Sn the calculation gives a contact hyperfine field of size 8.8 T.", "By Löwdin's projections, Sn's valence shell holds 1.39 s and 3.16 p electrons, of which the p orbital along the axis of Vzz holds 0.90 electrons, and the two across it 1.13 each on average. These counts move charge from anions to cations, so they compare only between sites with like neighbours, and to about 0.03 electron. In our tests such counts followed large changes of a gradient, but not always those of about 10%. In a few test crystals an s electron was worth about +3.6 mm/s of shift, and a p electron −0.4.", "The remaining notes are on the crystal's structure and ground state.", "Another structure of this formula, one built by analogy in space group P4/mbm, lies 69 meV per atom below the crystal.", "In its magnetic order, a distortion strains the crystal by up to 1.3% and shifts atoms by up to 0.06 Å, which is averaged out in the structure that is given."]}, "run_times": {"this_property": ["r²SCAN single point with electric field gradients, 2 runs (10 atoms, spin-polarised): 61 s (968 k-points) and 2.0 min (2,016 k-points) on 16 vCPUs (AMD EPYC).", "r²SCAN single point (10 atoms, 462 k-points, spin-polarised): 40 s on 16 vCPUs (AMD EPYC).", "Together these used 59 vCPU-minutes."]}}